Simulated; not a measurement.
{"material": "BaSnO₃/Sr₀.₅Pb₀.₅Zr₀.₅Ti₀.₅O₃ on BaSnO₃(001)", "family": "junctions of perovskite oxides", "design": {"substrate": "BaSnO3", "face": "001", "first": "BaSnO3", "second": "Sr0.5Pb0.5Zr0.5Ti0.5O3"}, "junction": "BaSnO₃/Sr₀.₅Pb₀.₅Zr₀.₅Ti₀.₅O₃ on BaSnO₃(001)", "structure": "perovskite", "substrate": "BaSnO₃", "face": "(001)", "method": {"program": "dft", "version": "0.2.0 for most permittivities and relaxations of superlattices", "settings": "PAW at 520 eV. Each layer is relaxed in r²SCAN as a strained bulk crystal. Its band edges are those of a dielectric-dependent hybrid, which is PBE0 with its share of exact exchange set once to the inverse of the layer's electronic permittivity in r²SCAN. r²SCAN adds the shifts from a finer k-mesh and from spin–orbit coupling. The potentials at the atoms of an r²SCAN superlattice line up the two layers, whose middles are held while the interfaces relax, and the barriers are the mean of its two interfaces'."}, "check_against_measurements": {"summary": "The barrier for holes was compared with five measured junctions (Schafranek et al., 2011; Treske et al., 2015; Baniecki et al., 2017; Kim et al., 2019; Hoffmann et al., 2026), which are too few for a verdict. Two of the five are photoemission values that their authors think 0.3 and 0.4 eV too small, and two more junctions were left out since laboratories disagree. Its mean error was 0.58 eV in a value, more than the measured values' mean size of 0.34 eV, and 0.43 eV in a change between two junctions, which beats predicting no change (0.73 eV) only through one of the five. Two barriers calculated as 1.1 eV were measured as 0.16 and 0.30 eV, and one calculated as −0.54 eV as 0.15 eV. HSE06, which hadn't been chosen beforehand, did better on the same five, with 0.37 eV in a value and 0.16 eV in a change. The barrier for electrons did worse than predicting no change, with a mean error of 1.2 eV on six junctions, whose values were derived from valence offsets and gaps, or from tunnelling fits that their authors call underestimates (Kim et al., 2017 and 2019; Cho et al., 2021). Alloys and the gaps are unchecked.", "properties": {"barrier for holes": {"bar": "missed, with too few cases, an error in a change of 0.43 eV, against a bar of 0.35 and 0.73 for predicting no change, and an error in a value of 0.58 eV, against a bar of 0.17", "least_change_taken_as_resolved": "0.75 eV"}}, "failed": {"barrier for electrons": "an error in a change of 0.83 eV, against a bar of 0.13 and 0.27 for predicting no change"}}, "warnings": "An alloy is one small ordered cell, the interfaces are undoped, and the atoms don't vibrate. Whether a layer could be grown, or would relax its strain, separate or take another structure, is untested. Each bulk layer keeps a centre of inversion, so a ferroelectric is calculated unpolarised. The superlattice's free planes can polarise. In five junctions with a titanate, barring their moves in the plane changed the r²SCAN line-up by up to 0.05 eV. Relaxed in the DFT code's r²SCAN, eleven alloys' lattice constants lay from 0.1% below to 0.8% above the interpolated ones, so an alloy's strains can be out by that much. Two B cations in equal amounts are in rock-salt order, whose gap may be far from a random alloy's. The layers share an AO plane at one interface and a BO₂ plane at the other, and the barriers are the mean of the two. Those planes leave no charge even where the cations' valences differ, so any electron gas is left out.", "definitions": "The barrier for electrons is the second layer's conduction edge less the first's, and that for holes is the first's valence edge less the second's. Of the four methods, the last is the result, and the only one that the check against measurements speaks of. The substrate only sets the lattice in the plane. Strain is positive under tension, against a lattice that in an alloy is interpolated linearly between calculated ones.", "barriers_from_the_first_layer_into_the_second_eV": {"r²SCAN": {"electrons": 1.53, "holes": -0.729}, "HSE06": {"electrons": 1.831, "holes": -1.119}, "dielectric-dependent hybrid": {"electrons": 1.672, "holes": -1.348}, "that hybrid with spin–orbit coupling": {"electrons": 1.637, "holes": -1.348}}, "calculated_alignment": "staggered (type II)", "layers": [{"material": "BaSnO₃", "is_an_ordered_model_of_an_alloy": false, "strains_along_the_cell_vectors_in_the_plane_percent": [0.0, 0.0], "principal_strains_in_the_plane_percent": [0.0, 0.0], "strain_along_the_growth_percent": 0.01, "mean_bonds_A": {"Sn–O": 2.066}, "mean_B_O_B_angles_degrees": {"in the plane": 180.0, "across the plane": 180.0}, "electronic_permittivity_r2scan": 4.35, "share_of_exact_exchange": 0.23, "orbitals_of_the_edges_r2scan": {"valence": {"O 2p": 1.0}, "conduction": {"O 2s": 0.264, "Sn 5s": 0.685, "Ba 5s": 0.006, "Ba 6s": 0.045}}, "gap_eV": {"r²SCAN": 1.566, "HSE06": 2.514, "dielectric-dependent hybrid": 3.029, "that hybrid with spin–orbit coupling": 3.031}, "structure_before_relaxing_A": {"symbols": ["O", "O", "O", "O", "O", "O", "O", "O", "O", "O", "O", "O", "Sn", "Sn", "Sn", "Sn", "Ba", "Ba", "Ba", "Ba"], "cell": [[5.842, 0.0, 0.0], [0.0, 5.842, 0.0], [0.0, 0.0, 8.262]], "positions": [[1.31445, 1.60655, -0.206546], [4.23545, 1.31445, 0.206546], [1.60655, 4.52755, -0.206546], [4.52755, 4.23545, 0.206546], [0.292106, 0.0, 2.0655], [2.628894, 2.921, 2.0655], [1.31445, 1.60655, 4.337546], [4.23545, 1.31445, 3.924454], [1.60655, 4.52755, 4.337546], [4.52755, 4.23545, 3.924454], [-0.292106, 0.0, 6.1965], [3.213106, 2.921, 6.1965], [0.0, 0.0, 0.0], [2.921, 2.921, 0.0], [0.0, 0.0, 4.131], [2.921, 2.921, 4.131], [2.921, 0.0, 2.0655], [0.0, 2.921, 2.0655], [2.921, 0.0, 6.1965], [0.0, 2.921, 6.1965]]}, "structure_after_relaxing_A": {"symbols": ["O", "O", "O", "O", "O", "O", "O", "O", "O", "O", "O", "O", "Sn", "Sn", "Sn", "Sn", "Ba", "Ba", "Ba", "Ba"], "cell": [[5.842, 0.0, 0.0], [0.0, 5.842, 0.0], [0.0, 0.0, 8.262715]], "positions": [[1.460458, 1.460565, 8.26254], [4.381458, 1.460435, 0.000175], [1.460542, 4.381565, 8.26254], [4.381542, 4.381435, 0.000175], [0.000294, 3.1e-05, 2.065679], [2.920706, 2.921031, 2.065679], [1.460458, 1.460565, 4.131533], [4.381458, 1.460435, 4.131183], [1.460542, 4.381565, 4.131533], [4.381542, 4.381435, 4.131183], [5.841706, -3.1e-05, 6.197037], [2.921294, 2.920969, 6.197037], [0.0, 0.0, 0.0], [2.921, 2.921, 0.0], [0.0, 0.0, 4.131358], [2.921, 2.921, 4.131358], [2.921014, 0.000143, 2.065679], [-1.4e-05, 2.921143, 2.065679], [2.920986, -0.000143, 6.197037], [1.4e-05, 2.920857, 6.197037]]}}, {"material": "Sr₀.₅Pb₀.₅Zr₀.₅Ti₀.₅O₃", "is_an_ordered_model_of_an_alloy": true, "strains_along_the_cell_vectors_in_the_plane_percent": [2.74, 2.74], "principal_strains_in_the_plane_percent": [2.74, 2.74], "strain_along_the_growth_percent": -1.89, "mean_bonds_A": {"Zr–O": 2.114, "Ti–O": 1.994}, "mean_B_O_B_angles_degrees": {"in the plane": 165.8, "across the plane": 161.0}, "electronic_permittivity_r2scan": 5.68, "share_of_exact_exchange": 0.176, "orbitals_of_the_edges_r2scan": {"valence": {"O 2p": 0.776, "Pb 6s": 0.207, "Pb 6p": 0.012}, "conduction": {"O 2p": 0.018, "Zr 4d": 0.218, "Ti 3d": 0.729, "Pb 6p": 0.031}}, "gap_eV": {"r²SCAN": 2.367, "HSE06": 3.225, "dielectric-dependent hybrid": 3.353, "that hybrid with spin–orbit coupling": 3.319}, "structure_before_relaxing_A": {"symbols": ["O", "O", "O", "O", "O", "O", "O", "O", "O", "O", "O", "O", "Zr", "Ti", "Ti", "Zr", "Sr", "Pb", "Sr", "Pb"], "cell": [[5.842, 0.0, 0.0], [0.0, 5.842, 0.0], [0.0, 0.0, 7.912455]], "positions": [[1.31445, 1.60655, -0.197792], [4.23545, 1.31445, 0.197792], [1.60655, 4.52755, -0.197792], [4.52755, 4.23545, 0.197792], [0.292128, 0.0, 1.978114], [2.628872, 2.921, 1.978114], [1.31445, 1.60655, 4.15402], [4.23545, 1.31445, 3.758435], [1.60655, 4.52755, 4.15402], [4.52755, 4.23545, 3.758435], [-0.292128, 0.0, 5.934341], [3.213128, 2.921, 5.934341], [0.0, 0.0, 0.0], [2.921, 2.921, 0.0], [0.0, 0.0, 3.956227], [2.921, 2.921, 3.956227], [2.921, 0.0, 1.978114], [0.0, 2.921, 1.978114], [2.921, 0.0, 5.934341], [0.0, 2.921, 5.934341]]}, "structure_after_relaxing_A": {"symbols": ["O", "O", "O", "O", "O", "O", "O", "O", "O", "O", "O", "O", "Zr", "Ti", "Ti", "Zr", "Sr", "Pb", "Sr", "Pb"], "cell": [[5.842, 0.0, 0.0], [0.0, 5.842, 0.0], [-0.038748, 6e-05, 7.889775]], "positions": [[1.483545, 1.47779, 7.637698], [4.319573, 1.477607, 0.251573], [1.483679, 4.364452, 7.638202], [4.319707, 4.36427, 0.252077], [0.344432, 0.000263, 2.044609], [2.607512, 2.920594, 1.901054], [1.416895, 1.405733, 4.204216], [4.38629, 1.405649, 3.686041], [1.416962, 4.436411, 4.203735], [4.386357, 4.436327, 3.685559], [5.458821, -0.000204, 5.845166], [3.19574, 2.921465, 5.988721], [0.0, -0.0, 0.0], [2.921, 2.921, 0.0], [-0.019374, 3e-05, 3.944888], [2.901626, 2.92103, 3.944888], [2.909559, 0.000153, 1.966649], [-0.159757, 2.921204, 1.973557], [2.893693, -9.3e-05, 5.923126], [0.121009, 2.920855, 5.916219]]}}], "superlattice": {"thicknesses_A": {"BaSnO₃": 22.7, "Sr₀.₅Pb₀.₅Zr₀.₅Ti₀.₅O₃": 25.6}, "atoms_held": [1, 3, 6, 8, 11, 14, 17, 20, 23, 26, 29, 31, 34, 36, 39, 42, 45, 48, 51, 53, 56, 59, 63, 66, 70, 73, 76, 79, 82, 85, 89, 92, 95, 98, 102, 105, 108, 111, 115, 118], "structure_before_relaxing_A": {"symbols": ["O", "O", "O", "O", "O", "O", "O", "O", "O", "O", "O", "O", "O", "O", "O", "O", "O", "O", "O", "O", "O", "O", "O", "O", "O", "O", "O", "O", "O", "O", "O", "O", "O", "Sn", "Sn", "Sn", "Sn", "Sn", "Sn", "Sn", "Sn", "Sn", "Sn", "Sn", "Ba", "Ba", "Ba", "Ba", "Ba", "Ba", "Ba", "Ba", "Ba", "Ba", "Ba", "O", "O", "O", "O", "O", "O", "O", "O", "O", "O", "O", "O", "O", "O", "O", "O", "O", "O", "O", "O", "O", "O", "O", "O", "O", "O", "O", "O", "O", "O", "O", "O", "O", "O", "O", "O", "O", "O", "O", "Zr", "Zr", "Zr", "Ti", "Ti", "Ti", "Ti", "Ti", "Ti", "Ti", "Zr", "Zr", "Zr", "Sr", "Sr", "Sr", "Pb", "Pb", "Pb", "Sr", "Sr", "Sr", "Sr", "Pb", "Pb", "Pb"], "cell": [[5.842, 0.0, 0.0], [0.0, 5.842, 0.0], [-0.125931, 0.000195, 48.364235]], "positions": [[1.334527, 1.46076, 48.36406], [1.460458, 1.460565, 8.26254], [1.460458, 1.460565, 16.525255], [4.381458, 1.460435, 8.26289], [4.381458, 1.460435, 16.525605], [1.334611, 4.38176, 48.36406], [1.460542, 4.381565, 8.26254], [1.460542, 4.381565, 16.525255], [4.381542, 4.381435, 8.26289], [4.381542, 4.381435, 16.525605], [0.000294, 3.1e-05, 2.065679], [0.000294, 5.842031, 10.328394], [0.000294, 5.842031, 18.591109], [2.920706, 2.921031, 2.065679], [2.920706, 2.921031, 10.328394], [2.920706, 2.921031, 18.591109], [1.460458, 1.460565, 4.131533], [1.460458, 1.460565, 12.394248], [1.460458, 1.460565, 20.656963], [4.381458, 1.460435, 4.131183], [4.381458, 1.460435, 12.393898], [4.381458, 1.460435, 20.656613], [1.460542, 4.381565, 4.131533], [1.460542, 4.381565, 12.394248], [1.460542, 4.381565, 20.656963], [4.381542, 4.381435, 4.131183], [4.381542, 4.381435, 12.393898], [4.381542, 4.381435, 20.656613], [-0.000294, 5.841969, 6.197037], [-0.000294, 5.841969, 14.459752], [2.921294, 2.920969, 6.197037], [2.921294, 2.920969, 14.459752], [2.921294, 2.920969, 22.722467], [-0.0, 0.0, -0.0], [-0.0, 5.842, 8.262715], [-0.0, 5.842, 16.52543], [2.921, 2.921, 8.262715], [2.921, 2.921, 16.52543], [-0.0, 5.842, 4.131358], [-0.0, 5.842, 12.394073], [-0.0, 5.842, 20.656788], [2.921, 2.921, 4.131358], [2.921, 2.921, 12.394073], [2.921, 2.921, 20.656788], [2.921014, 0.000143, 2.065679], [2.921014, 0.000143, 10.328394], [2.921014, 0.000143, 18.591109], [-1.4e-05, 2.921143, 2.065679], [-1.4e-05, 2.921143, 10.328394], [-1.4e-05, 2.921143, 18.591109], [2.920986, 5.841857, 6.197037], [2.920986, 5.841857, 14.459752], [1.4e-05, 2.920857, 6.197037], [1.4e-05, 2.920857, 14.459752], [1.4e-05, 2.920857, 22.722467], [1.512606, 1.477745, 24.442833], [1.473858, 1.477805, 32.332608], [1.43511, 1.477865, 40.222383], [4.309886, 1.477622, 24.946483], [4.271138, 1.477682, 32.836258], [4.23239, 1.477742, 40.726033], [4.319573, 1.477607, 0.251573], [1.51274, 4.364407, 24.443337], [1.473992, 4.364467, 32.333112], [1.435244, 4.364527, 40.222887], [4.31002, 4.364285, 24.946987], [4.271272, 4.364345, 32.836762], [4.232524, 4.364405, 40.726537], [4.319707, 4.36427, 0.252077], [0.334745, 0.000278, 26.739519], [0.295997, 0.000338, 34.629294], [0.257249, 0.000398, 42.519069], [2.597825, 2.920609, 26.595964], [2.559077, 2.920669, 34.485739], [2.520329, 2.920729, 42.375514], [1.407208, 1.405748, 28.899126], [1.36846, 1.405808, 36.788901], [1.329712, 1.405868, 44.678676], [4.376603, 1.405664, 28.380951], [4.337855, 1.405724, 36.270726], [4.299107, 1.405784, 44.160501], [1.407275, 4.436426, 28.898645], [1.368527, 4.436486, 36.78842], [1.329779, 4.436546, 44.678195], [4.37667, 4.436342, 28.380469], [4.337922, 4.436402, 36.270244], [4.299174, 4.436462, 44.160019], [5.487882, 5.841751, 22.650301], [5.449134, 5.841811, 30.540076], [5.410386, 5.841871, 38.429851], [5.371638, 5.841931, 46.319626], [3.186053, 2.92148, 30.683631], [3.147305, 2.92154, 38.573406], [3.108557, 2.9216, 46.463181], [-0.009687, 5.842015, 24.69491], [-0.048435, 5.842075, 32.584685], [-0.087183, 5.842135, 40.47446], [2.911313, 2.921015, 24.69491], [2.872565, 2.921075, 32.584685], [2.833817, 2.921135, 40.47446], [2.921, 2.921, -0.0], [-0.029061, 5.842045, 28.639798], [-0.067809, 5.842105, 36.529573], [-0.106557, 5.842165, 44.419348], [2.891939, 2.921045, 28.639798], [2.853191, 2.921105, 36.529573], [2.814443, 2.921165, 44.419348], [2.899872, 0.000168, 26.661559], [2.861124, 0.000228, 34.551334], [2.822376, 0.000288, 42.441109], [5.672556, 2.921219, 26.668467], [5.633808, 2.921279, 34.558242], [5.59506, 2.921339, 42.448017], [2.922754, 5.841862, 22.728261], [2.884006, 5.841922, 30.618036], [2.845258, 5.841982, 38.507811], [2.80651, 5.842042, 46.397586], [0.111322, 2.92087, 30.611129], [0.072574, 2.92093, 38.500904], [0.033826, 2.92099, 46.390679]]}, "structure_after_relaxing_A": {"symbols": ["O", "O", "O", "O", "O", "O", "O", "O", "O", "O", "O", "O", "O", "O", "O", "O", "O", "O", "O", "O", "O", "O", "O", "O", "O", "O", "O", "O", "O", "O", "O", "O", "O", "Sn", "Sn", "Sn", "Sn", "Sn", "Sn", "Sn", "Sn", "Sn", "Sn", "Sn", "Ba", "Ba", "Ba", "Ba", "Ba", "Ba", "Ba", "Ba", "Ba", "Ba", "Ba", "O", "O", "O", "O", "O", "O", "O", "O", "O", "O", "O", "O", "O", "O", "O", "O", "O", "O", "O", "O", "O", "O", "O", "O", "O", "O", "O", "O", "O", "O", "O", "O", "O", "O", "O", "O", "O", "O", "O", "Zr", "Zr", "Zr", "Ti", "Ti", "Ti", "Ti", "Ti", "Ti", "Ti", "Zr", "Zr", "Zr", "Sr", "Sr", "Sr", "Pb", "Pb", "Pb", "Sr", "Sr", "Sr", "Sr", "Pb", "Pb", "Pb"], "cell": [[5.842, 0.0, 0.0], [0.0, 5.842, 0.0], [-0.125931, 0.000195, 48.364235]], "positions": [[1.348746, 1.4793, 48.302263], [1.460458, 1.460565, 8.26254], [1.459572, 1.461265, 16.500541], [4.381458, 1.460435, 8.26289], [4.384101, 1.461919, 16.547966], [1.34883, 4.36322, 48.302263], [1.460542, 4.381565, 8.26254], [1.459656, 4.380865, 16.500541], [4.381542, 4.381435, 8.26289], [4.384185, 4.379951, 16.547966], [0.042262, 3.1e-05, 2.06137], [0.000294, 5.842031, 10.328394], [0.067394, 5.842031, 18.584366], [2.878305, 2.921031, 2.026909], [2.920706, 2.921031, 10.328394], [2.853881, 2.921031, 18.587869], [1.466192, 1.461198, 4.132778], [1.460458, 1.460565, 12.394248], [1.490619, 1.438727, 20.748702], [4.387814, 1.460565, 4.100336], [4.381458, 1.460435, 12.393898], [4.376463, 1.455451, 20.588639], [1.466276, 4.380932, 4.132778], [1.460542, 4.381565, 12.394248], [1.490703, 4.403403, 20.748702], [4.387898, 4.381305, 4.100336], [4.381542, 4.381435, 12.393898], [4.376547, 4.386419, 20.588639], [-0.007585, 5.841969, 6.192724], [-0.000294, 5.841969, 14.459752], [2.934645, 2.920969, 6.188931], [2.921294, 2.920969, 14.459752], [3.066087, 2.920969, 22.71088], [0.027059, 0.0, 0.009223], [0.0, 5.842, 8.262715], [0.005967, 5.842, 16.520997], [2.921, 2.921, 8.262715], [2.915761, 2.921, 16.525484], [0.005978, 5.842, 4.126961], [0.0, 5.842, 12.394073], [-0.001111, 5.842, 20.63845], [2.930358, 2.921, 4.112995], [2.921, 2.921, 12.394073], [2.928104, 2.921, 20.657286], [2.920137, 0.000143, 2.054268], [2.921014, 0.000143, 10.328394], [2.924546, 0.000143, 18.595722], [0.061936, 2.921143, 2.041581], [-1.4e-05, 2.921143, 10.328394], [-0.002301, 2.921143, 18.582829], [2.923858, 5.841857, 6.191221], [2.920986, 5.841857, 14.459752], [0.003971, 2.920857, 6.18968], [1.4e-05, 2.920857, 14.459752], [-0.0318, 2.920857, 22.689134], [1.593264, 1.462984, 24.540436], [1.473858, 1.477805, 32.332608], [1.36865, 1.491772, 40.255093], [4.384198, 1.483256, 24.819355], [4.271138, 1.477682, 32.836258], [4.167829, 1.46467, 40.694725], [4.316454, 1.478862, 0.103034], [1.593398, 4.379168, 24.54094], [1.473992, 4.364467, 32.333112], [1.368784, 4.35062, 40.255597], [4.384332, 4.358651, 24.819859], [4.271272, 4.364345, 32.836762], [4.167963, 4.377476, 40.695229], [4.316588, 4.363014, 0.103538], [0.296429, 0.000278, 26.746765], [0.295997, 0.000338, 34.629294], [0.187489, 0.000398, 42.530842], [2.861261, 2.920609, 26.588123], [2.559077, 2.920669, 34.485739], [2.490337, 2.920729, 42.408373], [1.421559, 1.404266, 28.88292], [1.36846, 1.405808, 36.788901], [1.326167, 1.405004, 44.604075], [4.381286, 1.390921, 28.414743], [4.337855, 1.405724, 36.270726], [4.274583, 1.373768, 44.280486], [1.421626, 4.437908, 28.882439], [1.368527, 4.436486, 36.78842], [1.326234, 4.43741, 44.603594], [4.381353, 4.451085, 28.41426], [4.337922, 4.436402, 36.270244], [4.27465, 4.468478, 44.280004], [5.692463, 5.841751, 22.658139], [5.455346, 5.841811, 30.549492], [5.410386, 5.841871, 38.429851], [5.502162, 5.841931, 46.374569], [3.236773, 2.92148, 30.678677], [3.147305, 2.92154, 38.573406], [2.806506, 2.9216, 46.50217], [-0.022491, 5.842015, 24.723581], [-0.048435, 5.842075, 32.584685], [-0.051278, 5.842135, 40.470627], [2.80056, 2.921015, 24.647374], [2.872565, 2.921075, 32.584685], [2.969767, 2.921135, 40.477819], [3.082204, 2.921, 0.05916], [-0.12695, 5.842045, 28.631371], [-0.067809, 5.842105, 36.529573], [0.002543, 5.842165, 44.466178], [2.772301, 2.921045, 28.662008], [2.853191, 2.921105, 36.529573], [2.99215, 2.921165, 44.424798], [2.841471, 0.000168, 26.636729], [2.861124, 0.000228, 34.551334], [2.885798, 0.000288, 42.489855], [5.432148, 2.921219, 26.658187], [5.633808, 2.921279, 34.558242], [5.96862, 2.921339, 42.480354], [2.924925, 5.841862, 22.661963], [2.851719, 5.841922, 30.6127], [2.845258, 5.841982, 38.507811], [2.910308, 5.842042, 46.419814], [-0.002349, 2.92087, 30.616334], [0.072574, 2.92093, 38.500904], [0.308032, 2.92099, 46.471553]]}}, "run_times": ["r²SCAN relaxation of a strained layer in the DFT code, 4 runs (20 atoms): 31 to 52 s each on 16 vCPUs (AMD EPYC, Intel Xeon).", "r²SCAN bands and permittivity of a strained layer in the DFT code, 2 runs (20 atoms): 57 to 104 s each on 16 vCPUs (AMD EPYC).", "r²SCAN, HSE06, dielectric-dependent hybrid and spin–orbit levels of a strained layer in the DFT code, 2 runs (20 atoms): 113 to 293 s each on 16 vCPUs (AMD EPYC, Intel Xeon).", "r²SCAN relaxation of the superlattice (120 atoms): 862 s on 16 vCPUs (Intel Xeon)."]}